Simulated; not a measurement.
{"formula": "KLa2NbO6", "space_group": "C2/m", "property": "Seebeck coefficient against doping and temperature", "of": {"carriers": "holes"}, "method": {"name": "Boltzmann equation at a constant relaxation time, on r²SCAN's bands with spin–orbit coupling", "program": "The DFT code and BoltzTraP2 26.3.1", "known_error": "In our only tests with gaps over 1 eV in r²SCAN, on three oxides and TiCoSb, whose gaps reach 2.2 eV, it fell short of all 14 measured coefficients, typically by a third. Our checks add no k-points between the lines that a note describes, so a value can occasionally be off by several times what they show, above all where many bands cross near an edge, as in a supercell."}, "notes": ["Each mass is that of one parabolic band with as many holes and the same conductivity or Seebeck coefficient.", "The values without an axis are for grains of all orientations side by side. In so low a symmetry the axes are the conductivity's principal ones, which are found anew at each doping and temperature.", "While one sign of carrier conducts, the coefficient depends on how the relaxation time changes with energy, and not on its length. The second set of values has scattering in proportion to the density of states, which in doped crystals missed measurements by more, nearly always falling short, and sometimes had the wrong sign.", "Doping only moves the Fermi level in the static crystal's bands, which is crude at 10²¹ per cm³. Phonon drag and polarons are left out, and whether the crystal can be so doped or so heated isn't calculated.", "The remaining notes are on the crystal's structure and ground state.", "In a wide-gap oxide of Ti, V, Nb, Ta, Mo or W, the gap in r²SCAN is typically 0 to 15% below the measured edge of absorption, by our tests."], "caution": "Some of these results are doubtful; see the notes after them.", "structure": {"cell": {"a": 12.763, "b": 5.788, "c": 8.9, "beta": 106.1}, "sites": [["K", "4i", 0.1149, 0, 0.4818], ["La", "4i", 0.1299, 0, 0.9279], ["La", "4i", 0.4105, 0, 0.7931], ["Nb", "4i", 0.3411, 0, 0.2973], ["O", "4g", 0, 0.2524, 0], ["O", "4i", 0.3224, 0, 0.4942], ["O", "8j", 0.0489, 0.2702, 0.7058], ["O", "8j", 0.2375, 0.2307, 0.1691]], "relaxed_in": "r²SCAN", "starting_structure": "a calculated one from the Materials Project"}, "values": {"net_doping_per_cm3": [1e+18, 1e+19, 1e+20, 1e+21], "seebeck_coefficient_microvolt_per_K": {"300 K": [773, 574, 376, 180], "600 K": [821, 622, 424, 225], "900 K": [850, 651, 453, 254]}, "seebeck_coefficient_with_scattering_by_density_of_states_microvolt_per_K": {"300 K": [749, 551, 354, 169], "600 K": [818, 620, 422, 224], "900 K": [848, 650, 451, 253]}, "seebeck_coefficient_by_axis_microvolt_per_K": {"best conducting": {"300 K": [778, 579, 381, 185], "600 K": [829, 630, 432, 233], "900 K": [858, 659, 461, 262]}, "second": {"300 K": [770, 572, 374, 177], "600 K": [810, 611, 412, 212], "900 K": [834, 635, 437, 236]}, "third": {"300 K": [745, 547, 348, 152], "600 K": [812, 613, 415, 218], "900 K": [853, 655, 457, 260]}}, "conductivity_over_relaxation_time_1e18_per_ohm_m_s": {"300 K": [0.0043, 0.043, 0.43, 3.8], "600 K": [0.0028, 0.028, 0.28, 2.6], "900 K": [0.0022, 0.022, 0.22, 2.1]}, "conductivity_over_relaxation_time_by_axis_1e18_per_ohm_m_s": {"best conducting": {"300 K": [0.0073, 0.073, 0.72, 6.5], "600 K": [0.005, 0.05, 0.5, 4.7], "900 K": [0.004, 0.04, 0.4, 3.8]}, "second": {"300 K": [0.0048, 0.048, 0.47, 4.2], "600 K": [0.003, 0.03, 0.3, 2.7], "900 K": [0.0021, 0.021, 0.21, 2.0]}, "third": {"300 K": [0.00092, 0.0092, 0.09, 0.74], "600 K": [0.00052, 0.0051, 0.051, 0.46], "900 K": [0.00039, 0.0039, 0.039, 0.37]}}, "fermi_level_below_the_valence_band_top_eV": {"300 K": [-0.18, -0.12, -0.06, 0.0], "600 K": [-0.41, -0.29, -0.17, -0.05], "900 K": [-0.65, -0.47, -0.3, -0.11]}, "conductivity_mass_in_electron_masses": {"300 K": [6.5, 6.5, 6.6, 7.4], "600 K": [9.9, 9.9, 10, 11], "900 K": [13, 13, 13, 14]}, "seebeck_mass_in_electron_masses": {"300 K": [8.7, 8.7, 8.6, 8.1], "600 K": [6.3, 6.3, 6.3, 5.9], "900 K": [5.2, 5.2, 5.2, 5.0]}, "highest_power_factor_over_relaxation_time_1e10_W_per_m_K2_s": {"300 K": 12, "600 K": 13, "900 K": 13}, "doping_at_that_power_factor_per_cm3": {"300 K": 9e+20, "600 K": 1e+21, "900 K": 1e+21}, "seebeck_coefficient_at_that_power_factor_microvolt_per_K": {"300 K": 190, "600 K": 225, "900 K": 254}, "gap_of_these_bands_eV": 4.22}, "ground_state": {"method": "r²SCAN", "program": "dft", "energy_above_hull_meV_per_atom": 0, "magnetic_order": "none"}, "notes_on_the_results": {"notes": ["The holes are so heavy that they may hop rather than move in bands, which the calculation assumes.", "The bands have a gap of 4.22 eV, against a gap of 4.22 eV without spin–orbit coupling. r²SCAN puts empty f bands too low and filled ones too high, so these results would be unreliable if the narrow f bands of La lay near a band edge, which this calculation doesn't tell.", "Within 0.3 eV of their top, the valence bands have maxima at the zone-boundary point k = (0.5, 0.5, −0.5) (2 valleys), at the zone-boundary point k = (1, 0, 0) (one valley, 0.01 eV lower), at the zone-boundary point k = (1, 0, 0) (one valley, 0.03 eV lower), at the zone-boundary point k = (0.5, 0.5, 0) (2 valleys, 0.10 eV lower) and further off at other points. Here k is in the reciprocal axes of the conventional cell. Valleys with a barrier of under 15 meV between them count as one. Where two bands cross, the interpolation can make the crossing look like a valley.", "The sums count the calculated bands' states within 1.2 eV of the band edges, with BoltzTraP2's limit on the Fermi function's argument (fd._FD_XMAX) set to 60. For the second set, our script finds the mean squared velocity at each energy in bins of 0.005 meV, on up to eight randomly shifted k-meshes.", "BoltzTraP2 interpolated the bands from 324 k-points that symmetry leaves distinct, and misses further points near the edges by about 1 meV. The crystal's lattice planes lie up to 8.6 Å apart, so each k-point near a band edge was put on a line of 12 across the zone, at right angles to those planes. As a check, the sums were repeated with lines of half as many, and with a Fourier series that is smoother from one line to the next, each time with other random shifts. That changes the given tables of Seebeck coefficients and conductivities by 2% or less, with a coefficient's size taken as at least 86 μV/K and at most 500.", "The highest power factor is sought among the dopings of 10¹⁷ to 10²¹ per cm³ that give the coefficient the carriers' own sign, and leave the Fermi level within 0.5 eV of the gap. At 600 and 900 K it is still rising at one of those limits."]}, "run_times": {"this_property": ["r²SCAN+SOC single point with band energies, 2 runs (20 atoms, 30 k-points): 37 s (bands at 50 k-points) and 48 s (bands at 88 k-points) on 16 vCPUs (AMD EPYC).", "r²SCAN+SOC single point with band energies (20 atoms, 30 k-points, bands at 220 k-points): 3.2 min on 16 vCPUs (Intel Xeon).", "BoltzTraP2, band interpolation and Boltzmann transport, 3 runs (20 atoms, 23 bands): from 25 s (166 irreducible k-points) to 29 s (324 irreducible k-points) on 4 vCPUs (AMD EPYC), summing to 81 s.", "BoltzTraP2, band interpolation and search for valleys (20 atoms, 23 bands, 110 irreducible k-points): 2 s on 4 vCPUs (Intel Xeon).", "Together these used 79 vCPU-minutes."]}}